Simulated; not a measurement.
{"formula": "NaCd4SbP2", "space_group": "R-3m", "property": "band gap", "method": {"name": "HSE06, without phonons or spin–orbit coupling, but for the values that name the coupling", "program": "dft", "known_error": "In our tests on 27 semiconductors to which it gave under 1 eV, HSE06 missed the measured gap by 0.2 eV on average."}, "notes": ["The change that spin–orbit coupling makes to the gap is from HSE06 made self-consistent with it.", "In our tests on 16 gaps under 4 eV, HSE06 with the coupling was 0.2 eV narrower than measured on average, and it can be 1 eV narrower in an ionic crystal."], "caution": "Some of these results are doubtful; see the notes after them.", "values": {"band_gap_eV": 0.26, "gap_type": "direct", "valence_top_at": "Γ", "conduction_bottom_at": "Γ", "least_direct_gap_eV": 0.26, "band_gap_with_spin_orbit_eV": 0.0}, "structure": {"cell": {"a": 4.433, "c": 34.28}, "sites": [["Na", "3a", 0, 0, 0], ["Cd", "6c", 0, 0, 0.2062], ["Cd", "6c", 0, 0, 0.3962], ["Sb", "3b", 0, 0, 0.5], ["P", "6c", 0, 0, 0.2816]], "relaxed_in": "r²SCAN+rVV10", "starting_structure": "a calculated one, made by putting other elements into a structure from the Materials Project or the Crystallography Open Database and relaxing it with the learned potential PET-OMat"}, "ground_state": {"method": "r²SCAN+rVV10", "program": "dft", "energy_above_hull_meV_per_atom": 12, "band_gap_eV": 0.05, "band_gap_with_spin_orbit_eV": 0.0, "magnetic_order": "none"}, "notes_on_the_results": {"notes": ["With the coupling, any gap is under 0.05 eV."]}, "run_times": {"this_property": ["HSE06 single point with band energies, 3 runs (8 atoms, 100 k-points, bands at 3 k-points): 18 to 60 s each on 16 vCPUs, summing to 2.2 min.", "HSE06+SOC single point with band energies (8 atoms, 100 k-points, bands at 2 k-points): 3.3 min on 32 vCPUs (Intel Xeon).", "Together these used 2.4 vCPU-hours."]}}